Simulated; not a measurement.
{"formula": "RbCaMn2I8", "space_group": "P-3", "property": "electric field gradients and quadrupole couplings", "method": {"name": "r²SCAN+U+rVV10 (U = 1.7 eV on Mn)", "program": "dft", "known_error": "In our tests on 74 crystals, none a known magnet or with a U, 83 quadrupole couplings lay typically 10% from the measured ones, but small ones can be far off, and in four salts with nearly degenerate d orbitals Fe's Mössbauer splittings were mostly 1.6 to 3 times too large."}, "notes": ["The gradients are for atoms at rest. Vzz is the tensor's principal value of largest size. A coupling is the size of eQVzz/h, for the isotope's tabulated quadrupole moment Q (Stone, IAEA, INDC(NDS)-0833, 2021). A site's number counts its element's sites in the structure's order.", "Spin–orbit coupling is left out, which can move the gradients at and beside I. In our tests it moved some heavy elements' by next to nothing, and Bi's in Bi₂Se₃ by over half.", "The gradients are those of the magnetic state, whose order, uneven filling of the orbitals or slight distortion can give a site a gradient or an asymmetry that the structure's symmetry forbids. Where it makes a site's atoms differ, the largest is given. An NQR line leaves out the hyperfine field of that order, which would split it.", "The remaining notes are on the crystal's structure and ground state.", "r²SCAN+U+rVV10 can choose the wrong magnetic order, or give one to a crystal that really has none."], "caution": "Some of these results are doubtful; see the notes after them.", "values": {"sites": {"Rb": {"Vzz_1e21_V_per_m2": -0.07, "asymmetry": 0.0, "isotope": "87Rb", "quadrupole_coupling_size_MHz": 0.215, "highest_NQR_line_MHz": 0.107}, "Ca": {"Vzz_1e21_V_per_m2": -0.43, "asymmetry": 0.0, "isotope": "43Ca", "quadrupole_coupling_size_MHz": 0.425, "highest_NQR_line_MHz": 0.091}, "Mn": {"Vzz_1e21_V_per_m2": -0.56, "asymmetry": 0.0, "isotope": "55Mn", "quadrupole_coupling_size_MHz": 4.44, "highest_NQR_line_MHz": 1.33}, "I1": {"Vzz_1e21_V_per_m2": 9.58, "asymmetry": 0.0, "Vzz_axis": "along c (towards a neighbouring Mn)", "isotope": "127I", "quadrupole_coupling_size_MHz": 159, "highest_NQR_line_MHz": 47.8}, "I2": {"Vzz_1e21_V_per_m2": 22.6, "asymmetry": 0.46, "Vzz_axis": "towards a neighbouring Mn", "isotope": "127I", "quadrupole_coupling_size_MHz": 376, "highest_NQR_line_MHz": 109}}}, "structure": {"cell": {"a": 7.359, "c": 10.533}, "sites": [["Rb", "1a", 0, 0, 0], ["Ca", "1b", 0, 0, 0.5], ["Mn", "2d", "1/3", "2/3", 0.2498], ["I", "2d", "1/3", "2/3", -0.0032], ["I", "6g", 0.0231, 0.345, 0.678]], "relaxed_in": "r²SCAN+U+rVV10 (U = 1.7 eV on Mn)", "starting_structure": "a calculated one from the Alexandria database"}, "ground_state": {"method": "r²SCAN+U+rVV10", "program": "dft", "energy_above_hull_meV_per_atom": 112, "magnetic_order": "ferromagnetic"}, "notes_on_the_results": {"notes": ["By Löwdin's projections, I1's p orbital along the axis of Vzz holds 1.77 electrons, and the two across it 1.85 each on average; I2's p orbital along the axis of Vzz holds 1.73 electrons, and the two across it 1.87 each on average. These counts move charge from anions to cations, so they compare only between sites with like neighbours, and to about 0.03 electron. In our tests an imbalance of under 0.2 electron followed the gradient poorly.", "At Rb, Ca and Mn, a coarser mesh of k-points may change the gradient by up to a quarter, or by 0.04 × 10²¹ V/m² where it is small.", "The remaining notes are on the crystal's structure and ground state.", "The electrons with a U may settle in several states, and this is the lowest that a search found in this cell.", "The ground state's Fermi level lies about 0.2 eV below a gap of about 3.2 eV, with 1 hole between them for every 12 atoms.", "The crystal comes out as a metal with its U, which suits insulators: a U favours moments, and an order of charges or orbitals that would open a gap can be missed."]}, "run_times": {"this_property": ["r²SCAN+U+rVV10 single point with electric field gradients, 2 runs (12 atoms, spin-polarised): 88 s (192 k-points) and 1.9 min (375 k-points) on 16 vCPUs (Intel Xeon).", "r²SCAN+U+rVV10 single point (12 atoms, 192 k-points, spin-polarised): 2.4 min on 16 vCPUs (Intel Xeon).", "Together these used 91 vCPU-minutes."]}}